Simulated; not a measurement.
{"material": "amorphous Si₇₉Mg₂₁ oxynitride with 16% N", "nominal_atomic_percent": {"Mg": 7.9, "N": 9.98, "O": 52.39, "Si": 29.73}, "how_its_cells_were_made": "The learned potential PET-MAD-S 1.6 cooled 6 melts of about 100 atoms (starting temperature 4000 to 4500 K) at 89 to 98 K/ps, with its pressure corrected to DFT's, to 45% of their starting temperature, and then to 300 K in a few ps. VASP, in r²SCAN+rVV10 without spin, then relaxed each glass's atoms and volume at 0 K. Springs kept the hot anions from pairing. So fast a quench leaves more disorder than a real glass has, and the composition may really crystallise or unmix.", "cell": "Number 6 of 6. One cell's values scatter about the glass's.", "atoms_in_the_cell": {"Mg": 8, "N": 10, "O": 51, "Si": 29}, "structure": {"method": "A learned potential's quench, last relaxed in r²SCAN+rVV10 by our DFT code.", "cubic_cell_side_angstrom": 10.592, "positions_angstrom": {"Mg": [[4.57, 7.39, 9.25], [4.92, 6.53, 4.2], [9.72, 1.68, 1.85], [5.91, 3.44, 2.69], [4.42, 10.19, 10.5], [5.18, 2.22, 8.01], [6.59, 9.72, 8.36], [3.5, 2.75, 0.36]], "N": [[1.7, 8.45, 1.4], [6.47, 1.53, 6.52], [0.48, 8.88, 9.46], [5.96, 10.06, 1.44], [9.67, 3.35, 3.21], [3.12, 9.92, 2.88], [2.8, 1.07, 5.17], [7.2, 5.22, 7.51], [8.19, 9.51, 10.04], [2.8, 6.67, 3.13]], "O": [[5.27, 10.59, 4.16], [7.89, 1.96, 0.22], [3.49, 9.08, 5.44], [0.79, 0.28, 2.32], [9.45, 9.56, 4.79], [2.68, 2.14, 2.74], [10.35, 1.81, 10.56], [5.17, 3.7, 6.51], [8.7, 1.44, 8.28], [0.26, 4.73, 1.13], [5.8, 8.71, 9.86], [7.09, 3.21, 4.36], [8.94, 3.81, 9.25], [1.38, 3.89, 9.61], [9.63, 9.01, 2.25], [5.68, 0.9, 9.49], [3.64, 2.91, 8.98], [10.13, 8.33, 7.1], [1.67, 6.5, 10.1], [4.87, 8.2, 3.16], [9.43, 7.07, 0.01], [4.0, 7.13, 1.05], [4.93, 5.12, 2.67], [5.39, 2.64, 1.0], [7.25, 5.58, 10.22], [2.96, 0.86, 0.57], [2.88, 4.67, 0.98], [3.4, 0.13, 7.53], [7.28, 9.0, 3.63], [5.04, 8.64, 7.53], [6.39, 3.3, 9.23], [1.43, 6.25, 5.43], [0.88, 10.48, 7.02], [4.76, 2.64, 4.24], [8.48, 5.43, 1.95], [8.21, 7.41, 5.94], [0.03, 6.05, 3.29], [2.24, 8.3, 7.47], [8.49, 0.71, 2.97], [3.18, 8.75, 9.8], [2.24, 4.73, 7.37], [9.02, 2.05, 5.7], [8.85, 4.79, 5.35], [6.3, 5.87, 5.41], [4.76, 5.8, 8.26], [7.18, 7.62, 1.25], [0.99, 8.42, 3.9], [4.01, 5.84, 5.82], [2.47, 3.87, 4.84], [1.68, 2.27, 7.4], [8.07, 10.04, 6.86]], "Si": [[3.3, 8.2, 2.3], [8.78, 3.29, 4.63], [5.94, 2.68, 5.44], [8.95, 8.83, 6.12], [8.66, 9.8, 3.38], [0.82, 9.03, 7.76], [9.51, 8.59, 10.05], [6.86, 9.02, 0.45], [1.45, 5.04, 0.13], [3.1, 2.5, 4.29], [2.39, 0.64, 2.04], [7.49, 4.53, 9.0], [0.64, 9.18, 2.48], [6.34, 2.09, 10.4], [3.7, 10.31, 4.44], [2.54, 5.17, 5.88], [3.62, 9.12, 7.07], [3.68, 5.77, 1.92], [8.1, 1.19, 6.78], [7.82, 5.83, 6.07], [9.92, 4.84, 2.47], [1.29, 6.82, 3.93], [5.87, 9.54, 3.01], [9.11, 2.22, 9.67], [5.41, 5.35, 6.88], [2.14, 0.88, 6.77], [8.09, 6.41, 0.73], [2.28, 3.45, 8.33], [1.8, 8.15, 10.34]]}}, "density": {"method": "The volume that VASP's r²SCAN+rVV10 gave after the learned potential's quench.", "known_error": "It was 4% from the measured density (root mean square) in 45 oxide glasses and dense films.", "g_per_cm3": 2.75}, "thermal_conductivity": {"method": "Calculated by the harmonic theory of Allen and Feldman, in r²SCAN+rVV10 without spin, by our plane-wave PAW DFT code. That relaxed the cell's atoms again at its volume, to 0.003 eV/Å, and found its force constants by perturbation theory, at 500 eV and Γ. They were interpolated to 4×4×4 wavevectors, with the long-ranged forces of the Born charges. A mode's diffusivity sums its couplings to the others by the heat flux, and we gave that sum's delta function a Gaussian's standard deviation of 1.6 meV, which is four spacings of the lower half of the modes. The modes have Bose–Einstein statistics, and the structure is frozen at every temperature. Anharmonicity, the long free paths of sound waves, any electrons' heat and a film's interfaces are left out.", "known_error": "It usually reads low, and it failed its check on films. For about 55 bulk oxide glasses at room temperature, it gave a median 0.8 of the measured value, and 0.65 to 1.1 for eight in ten. About a quarter of those were measured as diffusivities, which we multiplied by our own heat capacities. For 19 oxide and nitride films the median was 0.8 too, but that range was 0.5 to 1.6, and it predicted the changes between one laboratory's films no better than assuming none. In–Zn and In–Ga–Zn oxides read 0.45 to 0.75, and no oxide of Hf or Zr could be checked. Other temperatures are nearly unchecked, and the cold values can be much lower still, as Si₃N₄'s was at 100 K.", "at_300_k_w_per_m_k": 1.01, "along_x_y_and_z_at_300_k_w_per_m_k": [0.899, 1.02, 1.1], "by_temperature_w_per_m_k": {"100 K": 0.45, "150 K": 0.663, "200 K": 0.816, "250 K": 0.926, "300 K": 1.01, "400 K": 1.12, "500 K": 1.19, "600 K": 1.23}}, "dielectric_response": {"method": "Perturbation theory in r²SCAN+rVV10 by our DFT code, on a shifted 2×2×2 mesh, with the ions' part from the harmonic modes at Γ. One soft mode can dominate that part in a cell.", "known_error": "These weren't themselves checked against measurements. In 356 oxide cells both constants were a median 2% above those of a method in VASP, whose static constant erred by about 25% against measured oxides. That one was 1.6 to 1.8 times too high for five of nine films with much La or Zr, and only 0.4 to 0.6 of the four highest measured constants, those of Nb₂O₅, SrTa₂O₆, LaLuO₃ and a bismuth borate.", "electronic_dielectric_constant": 2.7, "static_dielectric_constant": 5.96, "mean_born_charges_e": {"Mg": 2.08, "N": -2.03, "O": -1.73, "Si": 3.17}}, "run_times": ["r²SCAN+rVV10 relaxation, perturbation theory with a field and Allen–Feldman sums in our DFT code (98 atoms): 339 s on 16 vCPUs (AMD EPYC)."]}